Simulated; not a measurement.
{"formula": "Ca2B2O5", "space_group": "P2_1/c", "property": "electric field gradients and quadrupole couplings", "method": {"name": "r²SCAN", "program": "dft", "known_error": "In our tests on 74 crystals, 83 quadrupole couplings of various elements lay typically 10% from the measured ones, and within 25% four times in five, though small ones can be far off."}, "notes": ["The gradients are for atoms at rest. Vzz is the tensor's principal value of largest size. A coupling is the size of eQVzz/h, for the isotope's tabulated quadrupole moment Q (Stone, IAEA, INDC(NDS)-0833, 2021). A site's number counts its element's sites in the structure's order.", "The remaining notes are on the crystal's structure and ground state.", "The gap in r²SCAN is typically 20 to 30% too narrow, by our tests."], "caution": "The crystal's structure or ground state is in some doubt; see the notes after the results.", "structure": {"cell": {"a": 7.188, "b": 5.171, "c": 11.499, "beta": 93.23}, "sites": [["Ca", "4e", 0.119, 0.0621, 0.3673], ["Ca", "4e", 0.3756, 0.6, 0.1656], ["B", "4e", 0.1626, 0.0608, 0.0886], ["B", "4e", 0.3449, 0.5762, 0.4042], ["O", "4e", 0.0914, 0.5824, 0.6747], ["O", "4e", 0.1439, 0.1805, 0.5712], ["O", "4e", 0.2702, 0.5954, 0.5147], ["O", "4e", 0.3546, 0.1473, 0.8441], ["O", "4e", 0.3932, 0.695, 0.857]], "relaxed_in": "r²SCAN", "starting_structure": "a measured one from the Crystallography Open Database"}, "values": {"sites": {"Ca1": {"Vzz_1e21_V_per_m2": 2.42, "asymmetry": 0.56, "isotope": "43Ca", "quadrupole_coupling_size_MHz": 2.39, "highest_NQR_line_MHz": 0.496}, "Ca2": {"Vzz_1e21_V_per_m2": 1.46, "asymmetry": 0.27, "isotope": "43Ca", "quadrupole_coupling_size_MHz": 1.44, "highest_NQR_line_MHz": 0.306}, "B1": {"Vzz_1e21_V_per_m2": 2.59, "asymmetry": 0.59, "Vzz_axis": "at 89° to its shortest bond (to O)", "isotope": "11B", "quadrupole_coupling_size_MHz": 2.54, "highest_NQR_line_MHz": 1.34}, "B2": {"Vzz_1e21_V_per_m2": 2.65, "asymmetry": 0.46, "Vzz_axis": "at 88° to its shortest bond (to O)", "isotope": "11B", "quadrupole_coupling_size_MHz": 2.6, "highest_NQR_line_MHz": 1.34}, "O1": {"Vzz_1e21_V_per_m2": -6.02, "asymmetry": 0.63, "isotope": "17O", "quadrupole_coupling_size_MHz": 3.73, "highest_NQR_line_MHz": 1.05}, "O2": {"Vzz_1e21_V_per_m2": -6.11, "asymmetry": 0.72, "isotope": "17O", "quadrupole_coupling_size_MHz": 3.78, "highest_NQR_line_MHz": 1.05}, "O3": {"Vzz_1e21_V_per_m2": 8.75, "asymmetry": 0.59, "isotope": "17O", "quadrupole_coupling_size_MHz": 5.42, "highest_NQR_line_MHz": 1.53}, "O4": {"Vzz_1e21_V_per_m2": -5.7, "asymmetry": 0.64, "isotope": "17O", "quadrupole_coupling_size_MHz": 3.53, "highest_NQR_line_MHz": 0.991}, "O5": {"Vzz_1e21_V_per_m2": -5.63, "asymmetry": 0.56, "isotope": "17O", "quadrupole_coupling_size_MHz": 3.49, "highest_NQR_line_MHz": 0.992}}}, "ground_state": {"method": "r²SCAN", "program": "dft", "energy_above_hull_meV_per_atom": 5, "magnetic_order": "none"}, "notes_on_the_results": {"notes": ["By Löwdin's projections, B1's p orbital along the axis of Vzz holds 0.54 electrons, and the two across it 0.64 each on average; B2's p orbital along the axis of Vzz holds 0.54 electrons, and the two across it 0.64 each on average. These counts move charge from anions to cations, so they compare only between sites with like neighbours, and to about 0.03 electron. In our tests an imbalance of under 0.2 electron followed the gradient poorly.", "The remaining notes are on the crystal's structure and ground state.", "The crystal lies 5 meV per atom above another structure of this formula, a measured one (COD 9017592) in space group P2_1/c too but with its atoms arranged differently."]}, "run_times": {"this_property": ["r²SCAN single point with electric field gradients (36 atoms, 96 k-points): 15 s on 16 vCPUs (AMD EPYC).", "r²SCAN single point (36 atoms, 96 k-points): 21 s on 16 vCPUs (AMD EPYC).", "Together these used 9.6 vCPU-minutes."]}}